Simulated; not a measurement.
{"film": "amorphous InGaZnO₄ of low density (4.75 g/cm³)", "defect": "a proton", "series": "Protons in whole cells of amorphous In–Ga–Zn oxides, from film to film", "method": "Plane-wave PAW DFT in our DFT code, at the one k-point (¼, ¼, ¼) and at the film's own fixed lattice. r²SCAN found the structures, with the middle of a smooth cutoff at 330 eV in the searches and then at 540 eV. HSE06, DD-PBE0 and HISS are single points at those structures, at 510 eV. DD-PBE0 has 1/ε∞ = 0.337 of exact exchange, by the film's calculated ε∞, and HISS is a double range-separated hybrid. An even number of electrons was relaxed without spin, and then tested for a lower magnetic state in r²SCAN, but not in the hybrids. \"HSE06, relaxed\" has each structure converged again in HSE06. The search alone was at the k-point (½, ½, ½). A site is named by the metals about its O in the perfect film. The proton was relaxed from three starts on every O, and from more on the lower ones, with no anneal of the film. The hydride was relaxed in holes throughout the cell, and again about the lowest. A minimum or a hop wasn't kept if its atoms that move over 0.5 Å are 20 or more, and form a chain across the cell, and so join their own images. A glass can relax for good when it's disturbed. So at low or limiting minima the defect was undone and the film relaxed, and any gain of over 0.05 eV was added back there, and at each minimum that is nearer to that film than to the first. That test can miss a gain, so a low site may still owe some of its depth to one. It can also find a gain that a form hadn't taken, which puts that form too high. At −1, H was also searched throughout the cell as a hydroxyl beside two electrons that metals trap, mostly by drawing two metals together as the O between them made way. That search was at (¼, ¼, ¼), and passed over any form whose undoing left the glass itself lower. Each such form has its own correction for images. It had no hops, so how fast it arises is unknown. Hops between those minima were then tried in rounds, the likeliest to carry the flow first, by nudged elastic bands or from guessed saddles, and each saddle was converged and relaxed down both sides. It gets the lesser of their gains, and lies no lower than either. A converged elastic band also joins its own ends, at its top, and a low one that failed to was run longer, with twice the images. A band can step over a narrow saddle or a gain, or pass through a minimum or a hop that spans the cell, and so may join its ends too low. The search paired only minima whose O lie within 3.5 Å in the perfect film, and tried at most two hops between two O. But the film can shift two O together, so a last stage also allowed pairs whose O lie further apart, and any hop that was guessed to be low. It tried those that were likely to lower the way across, in up to six rounds. The long-range barrier is the top of the lowest way that was found from a site to its own periodic image, over the cell's lowest site, without the zero-point energy. The diffusivity D is that of one defect in equilibrium on the whole periodic network, as the mean of three axes. The search aims at the lowest way in any direction, so D is often that of one channel, which repeats from cell to cell. Rates are from harmonic transition-state theory with quantum modes and no thermal expansion, times Skodje and Truhlar's tunnelling factor for a parabolic barrier. A prefactor is one saddle's rate divided by exp(−barrier/kT), so it includes the zero-point energy, which the barrier leaves out. Every method's rate has r²SCAN's prefactor, in which any other mode within 15 cm⁻¹ of zero counts as 15. The modes are the whole cell's, at the search's settings. A site's share of the time includes its vibrations' free energy, and a rate from the lowest site counts only for that site's share. Only the sites and saddles that matter most were converged at 540 eV, and have their own hybrids and modes. The rest keep the search's energies, moved as those moved on average, though a hybrid can reorder them by a few tenths of an eV. A linear fit of ours, of the hybrids' energies to interatomic distances, then picked any further minima of charge +1 that a hybrid might put under the lowest, and up to three of those were converged too. One was passed over if it lay in another relaxed film, or if its own or a neighbour's undoing showed a gain in r²SCAN, or by that fit one of over half its depth in a hybrid. No value is the fit's. It also picked saddles to converge, where their assumed heights made a hybrid's way across seem too low or too high. A step's free energy is never taken as lower than that of either end. Where unconverged minima more than halved D in that way, the weightiest were converged too. A missed hop would make D too low, and a missed deeper site too high. A real film also has rarer and deeper sites than one cell, and other defects that trap, so fewer defects should move more slowly there. A formation energy has the Fermi level at the same method's conduction edge, with the atoms at rest, counts O from ½O₂ and H from ½H₂, and has Kumagai and Oba's correction for a charge's images, as the mean over the cell's converged structures at that charge. The level is the Fermi level at which the lowest forms that were found at the two charges tie, wherever they lie in the cell. It's counted from that edge, so one in the gap is negative. D at the edge is for the Fermi level at the conduction edge, if the proton freely becomes the cell's lowest hydride or, where that was searched, its lowest hydroxyl beside two trapped electrons, which are assumed not to move. It counts H's own three modes in each. A hydride can in fact hop, which may raise it by several decades where the (+1/−1) level is in the gap, while a lower form at −1 would lower it. In, Ga and Zn count as bonded to O within 2.65, 2.35 and 2.5 Å, and to H within 2.45, 2.2 and 2.25. A bond to O is broken or made if it passes that by 0.15 Å on both sides.", "film's_making": "The film is modelled by 8 cubic, periodic and stoichiometric cells of 168 atoms, with no surface and no hydrogen of their own. A learned potential cooled each from a melt, at 10 K/ps from 1,900 to 700 K, in a swollen box that it then released, which left it less dense, with wider voids. r²SCAN relaxed the cells to zero pressure, though a cube keeps a shear stress of about 1 GPa, and aged them: it put a vacancy (neutral, and +2) or a proton at each O, or a hydride beside each metal atom, relaxed, undid that and relaxed again, and kept any form that was over 0.04 eV lower with no O–O or metal–metal bond. A wider search can still find lower ones. A sputtered or ALD film isn't made so, and its structure may differ.", "known_errors": "In six cells of different compositions, r²SCAN's search went on with more starts at every O and about 70% more hops, but within its limits on which minima it pairs. That moved the barrier by at most 0.04 eV (3%), and D at 300 °C by at most 0.4 of a decade. An anneal by a learned potential, of 32 ps at up to 900 K, then led to a deeper site in two, by 0.12 and 0.18 eV (9 and 15% of the barrier, and about a decade in D), or in all six, by up to 0.5, if changes that span the cell count. In 14 cells the lowest site and the two weightiest saddles were converged again in a cell eight times as large, in r²SCAN at the lower cutoff and with no new search. The heights of 27 saddles moved by 0.12 eV (root mean square; 9% of the mean barrier), and by up to 0.3, while 1 didn't converge. None of those cells was of lowered density. Some of a site's depth in a hybrid may be a gain of the film's that r²SCAN lacks. The remaining tests were of single hops in such films. At the full cutoff and with opposite finite differences, 12 hops' r²SCAN prefactors moved by 0.08 of a decade (root mean square; 20%), but the harmonic approximation itself wasn't tested. At the same structures, 31 r²SCAN barriers differed in VASP by 0.05 eV (root mean square; 6%). Against the RPA at the same structures, 36 barriers of defects with H were on average 12% lower in r²SCAN, and 7 to 8% in HSE06 and DD-PBE0, while HISS's scattered by 12%. For 24 of bare vacancies, the root mean square difference was 5% in HSE06 and DD-PBE0, 10% in r²SCAN and 14% in HISS.", "lab_check": "For H⁺ in crystalline In₂O₃, HSE06's diffusivity at 450 °C was 6 times the measured one, within our bar of 30 times, but its activation energy was 44% (0.21 eV) too high, which misses our bar of 25%. In amorphous InGaZnO₄, HSE06's diffusivity (a geometric mean of eight cells) was off from four measured ones by a factor of 12 (from the logarithms' root mean square), within the bar of 30, being about 12 times too low at 100 °C and 19 times too high at 400. Its activation energy was 54% (0.44 eV) over the slope through those four, which misses the bar of 25%, and the other methods' were 46 to 68% over. The search was widened after the first comparison, in which HSE06 had a factor of 14 and 61%. The four are from one study, by way of a later paper's figure, of films rich in H whose ratio we took to be 1:1:1, and don't lie on one line: deuterium's slope up to 200 °C is 0.89 eV, and H's from 300 °C is 1.29. In crystalline ZnO, where we set no bar as measured slopes disagree, HSE06's diffusivity at 300 °C was about 85 times two measured ones, which traps may lower. Models of films' anneals and transistors' drift that were built on like calculations have missed their tests against measurements.", "cell": {"name": "cell 2", "atoms": "In24 Ga24 Zn24 O96", "side_Å": 13.91, "film's_density_g/cm³": 4.75, "defects_per_cm³": "4e+20"}, "search": "432 relaxations and 373 tried hops (13 of them in the last stage) gave 316 minima and 323 saddles that were kept. Of those, 3 sites and 16 tops were converged at 540 eV and kept, which in r²SCAN at 300 °C have 100% of the defect's time and 92% of the resistance. The main ones are given.", "lowest_sites": [{"site": "O 112 (Ga2Zn)", "hydrogen": [{"nearest_O_Å": 0.961, "next_O_Å": 3.11, "between_those_O_Å": 3.11, "nearest_O's_metals": "Zn at 1.92 Å (4 O), Zn at 1.99 Å (4 O)", "Bader_charge_e": 0.59}], "film's_change": {"furthest_move": "O by 2.44 Å", "move_over_0.5_Å": "4 O, 2 Zn and 2 Ga", "bonds_broken": "2 Ga–O and 2 Zn–O", "bonds_made": "2 Ga–O and 2 Zn–O"}, "over_the_lowest_eV": {"r²SCAN": 0.0, "HSE06": 0.0, "DD-PBE0": 0.0, "HISS": 0.0, "HSE06, relaxed": 0.0}, "share_of_the_defect's_time_in_r²SCAN": {"100 °C": "100%", "400 °C": "99%"}}, {"site": "O 151 (InZn2)", "hydrogen": [{"nearest_O_Å": 0.975, "next_O_Å": 2.14, "between_those_O_Å": 2.81, "nearest_O's_metals": "Zn at 2.09 Å (4 O), Zn at 2.11 Å (4 O), In at 2.26 Å (6 O)", "Bader_charge_e": 0.6}], "film's_change": {"furthest_move": "O by 0.71 Å", "move_over_0.5_Å": "1 O and 1 Zn", "bonds_made": "1 Zn–O"}, "over_the_lowest_eV": {"r²SCAN": 0.17, "HSE06": 0.29, "DD-PBE0": 0.26, "HISS": 0.31, "HSE06, relaxed": 0.29}, "share_of_the_defect's_time_in_r²SCAN": {"100 °C": "0%", "400 °C": "0%"}}], "lowest_way_across_in_r²SCAN": {"steps": 11, "sites": "O 142 (In3Zn), O 97 (In2Zn), O 126 (In2Zn2), O 76 (In3), O 106 (In2Ga), O 164 (InZn2), O 142 (In3Zn)"}, "limiting_steps": [{"step": "the proton turns on its O", "top": "a saddle", "sites": ["In3Zn"], "H_moves_Å": 2.21, "film's_change": {"furthest_move": "O by 0.42 Å"}, "hydrogen": [{"nearest_O_Å": 0.965, "next_O_Å": 2.5, "between_those_O_Å": 3.47, "nearest_O's_metals": "In at 2.11 Å (5 O), In at 2.20 Å (6 O)", "Bader_charge_e": 0.54}], "atoms_within_3.5_Å_of_the_moving_H_xyz": "H 0.00 0.00 0.00; O -0.20 0.82 -0.47; O 0.49 -2.13 1.22; In -1.41 0.01 -2.12; In 0.03 2.41 0.90; O -0.39 -1.81 -1.82; In 2.27 -1.31 0.52; O -2.58 -0.73 -0.19; In -1.19 -2.50 0.05; O 2.56 -0.34 -1.19; Zn -2.61 0.41 1.36; Zn 1.44 -0.97 -2.64; O -1.84 2.13 1.72; O 2.20 2.49 0.46", "imaginary_wavenumber_cm⁻¹": 137, "over_the_lowest_site_eV": {"r²SCAN": 1.45, "HSE06": 1.54, "DD-PBE0": 1.57, "HISS": 1.65, "HSE06, relaxed": 1.53}, "prefactor_from_r²SCAN's_lowest_site_THz": {"100 °C": 4.3, "200 °C": 4.1, "300 °C": 4.0, "400 °C": 3.9}, "share_of_the_network's_resistance_in_r²SCAN": {"100 °C": "35%", "400 °C": "13%"}}, {"step": "the proton moves to another O", "top": "a saddle", "sites": ["InZn2", "In3Zn"], "H_moves_Å": 2.22, "film's_change": {"furthest_move": "O by 0.40 Å"}, "hydrogen": [{"nearest_O_Å": 1.198, "next_O_Å": 1.29, "between_those_O_Å": 2.47, "nearest_O's_metals": "Zn at 1.98 Å (5 O), In at 2.11 Å (5 O), Zn at 2.17 Å (4 O)", "Bader_charge_e": 0.6}], "atoms_within_3.5_Å_of_the_moving_H_xyz": "H 0.00 0.00 0.00; O -0.78 -0.27 0.87; O 0.61 0.28 -1.10; Zn -1.98 0.59 -0.72; O -1.16 2.20 -0.11; O 0.99 -2.32 -0.26; In 0.81 2.33 -0.90; In 0.14 -1.88 1.86; Zn -1.41 1.21 2.02; In 2.31 -0.98 -1.30; O -1.90 -0.66 -2.18; In -0.54 -2.38 -1.72; O 1.67 2.53 1.02; O 1.99 -1.26 2.54", "imaginary_wavenumber_cm⁻¹": 942, "over_the_lowest_site_eV": {"r²SCAN": 1.55, "HSE06": 1.74, "DD-PBE0": 1.81, "HISS": 1.93, "HSE06, relaxed": 1.74}, "prefactor_from_r²SCAN's_lowest_site_THz": {"100 °C": 130.0, "200 °C": 46.0, "300 °C": 25.0, "400 °C": 16.0}, "share_of_the_network's_resistance_in_r²SCAN": {"100 °C": "25%", "400 °C": "12%"}, "sets_the_barrier_in": ["r²SCAN"]}, {"step": "the proton moves to another O", "top": "a saddle", "sites": ["InGaZn", "In3"], "H_moves_Å": 2.33, "film's_change": {"furthest_move": "O by 0.86 Å", "move_over_0.5_Å": "2 O", "bonds_made": "1 Zn–O"}, "hydrogen": [{"nearest_O_Å": 1.217, "next_O_Å": 1.27, "between_those_O_Å": 2.41, "nearest_O's_metals": "In at 2.12 Å (4 O), In at 2.23 Å (5 O), In at 2.28 Å (5 O)", "Bader_charge_e": 0.61}], "atoms_within_3.5_Å_of_the_moving_H_xyz": "H 0.00 0.00 0.00; O 0.85 0.81 0.32; O -0.74 -1.00 0.28; In 0.73 -0.83 1.90; In -0.47 2.54 0.81; O 1.74 -2.14 0.68; O -2.27 1.68 0.37; Ga -2.49 -1.62 0.34; Zn 0.49 -2.92 -0.45; In 2.65 1.34 -0.68; O -0.95 1.65 -2.48; In -2.67 0.84 -1.69; O -0.04 0.38 3.37", "imaginary_wavenumber_cm⁻¹": 1188, "over_the_lowest_site_eV": {"r²SCAN": 1.69, "HSE06": 1.87, "DD-PBE0": 1.92, "HISS": 2.01, "HSE06, relaxed": 1.86}, "prefactor_from_r²SCAN's_lowest_site_THz": {"100 °C": 1200.0, "200 °C": 380.0, "300 °C": 190.0, "400 °C": 120.0}, "share_of_the_network's_resistance_in_r²SCAN": {"100 °C": "14%", "400 °C": "23%"}}, {"step": "the proton turns on its O", "top": "a saddle", "sites": ["Zn4"], "H_moves_Å": 2.06, "film's_change": {"furthest_move": "Zn by 1.19 Å", "move_over_0.5_Å": "3 Zn", "bonds_broken": "2 Zn–O", "bonds_made": "1 Zn–O"}, "hydrogen": [{"nearest_O_Å": 0.96, "next_O_Å": 2.16, "between_those_O_Å": 3.02, "nearest_O's_metals": "Zn at 1.96 Å (4 O), Zn at 2.05 Å (4 O)", "Bader_charge_e": 0.52}], "atoms_within_3.5_Å_of_the_moving_H_xyz": "H 0.00 0.00 0.00; O 0.88 -0.37 0.06; Zn -2.06 -0.58 -0.09; O -1.62 1.08 0.95; O -1.73 0.43 -1.65; Zn 2.07 0.49 -1.24; Zn -0.05 1.51 2.06; Zn 1.44 -2.17 -0.73; In -1.31 2.33 -0.88; O 0.94 0.95 -2.81; Ga -0.79 0.17 -3.19; O 0.56 3.22 -0.78; O -2.35 -2.41 0.04; O 0.62 0.18 3.33; O 2.97 -1.18 -1.36", "imaginary_wavenumber_cm⁻¹": 274, "over_the_lowest_site_eV": {"r²SCAN": 1.63, "HSE06": 1.7, "DD-PBE0": 1.66, "HISS": 1.66, "HSE06, relaxed": 1.69}, "prefactor_from_r²SCAN's_lowest_site_THz": {"100 °C": 4.9, "200 °C": 5.3, "300 °C": 5.4, "400 °C": 5.6}, "share_of_the_network's_resistance_in_r²SCAN": {"100 °C": "0%", "400 °C": "1%"}, "sets_the_barrier_in": ["HSE06", "HSE06, relaxed"]}, {"step": "the film rearranges about the defect", "top": "a saddle", "sites": ["Zn4"], "H_moves_Å": 0.27, "film's_change": {"furthest_move": "Zn by 1.03 Å", "move_over_0.5_Å": "1 Zn and 3 O", "bonds_broken": "1 Ga–O and 1 Zn–O", "bonds_made": "4 Zn–O"}, "hydrogen": [{"nearest_O_Å": 0.979, "next_O_Å": 1.89, "between_those_O_Å": 2.84, "nearest_O's_metals": "Zn at 1.99 Å (4 O), Zn at 2.07 Å (4 O), Zn at 2.26 Å (5 O)", "Bader_charge_e": 0.57}], "atoms_within_3.5_Å_of_the_moving_H_xyz": "H 0.00 0.00 0.00; O 0.74 -0.15 0.62; O -1.51 0.74 -0.85; Zn -2.10 -0.15 0.73; Zn 2.18 0.70 -0.60; Zn 0.37 0.97 2.21; Ga -0.72 0.51 -2.48; O 1.04 1.21 -2.12; O -1.48 1.44 1.69; Zn 1.68 -2.15 0.12; In -1.19 2.70 -0.13; O -0.77 -1.36 -2.54; O -2.41 -1.98 0.76; O -0.07 -3.20 0.23; O 3.05 -0.94 -0.46", "imaginary_wavenumber_cm⁻¹": 70, "over_the_lowest_site_eV": {"r²SCAN": 1.59, "HSE06": 1.69, "DD-PBE0": 1.7, "HISS": 1.77, "HSE06, relaxed": 1.68}, "prefactor_from_r²SCAN's_lowest_site_THz": {"100 °C": 7.1, "200 °C": 7.3, "300 °C": 7.3, "400 °C": 7.3}, "share_of_the_network's_resistance_in_r²SCAN": {"100 °C": "0%", "400 °C": "0%"}, "sets_the_barrier_in": ["DD-PBE0", "HISS"]}], "long-range_barrier_eV": {"r²SCAN": 1.55, "HSE06": 1.7, "DD-PBE0": 1.7, "HISS": 1.77, "HSE06, relaxed": 1.69}, "its_range_across_methods": {"eV": 0.22, "percent_of_their_mean": 13}, "that_barrier_plus_the_lowest_site's_formation_energy_eV": {"r²SCAN": 0.43, "HSE06": 0.66, "DD-PBE0": 1.32, "HISS": 1.07, "HSE06, relaxed": 0.68}, "level_(+1/−1)_between_the_lowest_forms,_with_H⁻_alone_at_−1,_from_the_conduction_edge_eV": {"r²SCAN": 0.76, "HSE06": 0.67, "DD-PBE0": 0.04, "HISS": 0.36, "HSE06, relaxed": 0.63}, "that_level_with_the_lower_of_H⁻_and_a_hydroxyl_beside_two_trapped_electrons_eV": {"r²SCAN": 0.34, "HSE06": 0.18, "DD-PBE0": -0.4, "HISS": -0.04, "HSE06, relaxed": 0.15}, "methods_agree_on_that_one's_sign": false, "diffusivity": {"100 °C": {"log10_of_D_in_cm²/s": {"r²SCAN": -21.4, "HSE06": -23.4, "DD-PBE0": -23.7, "HISS": -24.2, "HSE06, relaxed": -23.3}, "range_in_decades": 2.8, "log10_of_D_at_the_edge": {"r²SCAN": -21.4, "HSE06": -23.4, "DD-PBE0": -34.6, "HISS": -25.3, "HSE06, relaxed": -23.3}, "proton's_over_deuteron's_in_r²SCAN": 3.6}, "200 °C": {"log10_of_D_in_cm²/s": {"r²SCAN": -17.3, "HSE06": -18.8, "DD-PBE0": -18.9, "HISS": -19.4, "HSE06, relaxed": -18.7}, "range_in_decades": 2.1, "log10_of_D_at_the_edge": {"r²SCAN": -17.3, "HSE06": -18.8, "DD-PBE0": -27.6, "HISS": -20.3, "HSE06, relaxed": -18.7}, "proton's_over_deuteron's_in_r²SCAN": 2.8}, "300 °C": {"log10_of_D_in_cm²/s": {"r²SCAN": -14.5, "HSE06": -15.8, "DD-PBE0": -15.8, "HISS": -16.2, "HSE06, relaxed": -15.7}, "range_in_decades": 1.7, "log10_of_D_at_the_edge": {"r²SCAN": -14.5, "HSE06": -15.8, "HSE06, relaxed": -15.7}, "proton's_over_deuteron's_in_r²SCAN": 2.4}, "400 °C": {"log10_of_D_in_cm²/s": {"r²SCAN": -12.6, "HSE06": -13.6, "DD-PBE0": -13.7, "HISS": -14.0, "HSE06, relaxed": -13.6}, "range_in_decades": 1.4, "log10_of_D_at_the_edge": {"r²SCAN": -12.6, "HSE06": -13.6, "DD-PBE0": -19.8, "HISS": -14.8, "HSE06, relaxed": -13.6}, "proton's_over_deuteron's_in_r²SCAN": 2.1}}, "Arrhenius_fit_of_D": {"activation_energy_eV": {"r²SCAN": 1.46, "HSE06": 1.62, "DD-PBE0": 1.66, "HISS": 1.69, "HSE06, relaxed": 1.62}, "log10_of_D0_in_cm²/s": {"r²SCAN": -1.7, "HSE06": -1.5, "DD-PBE0": -1.2, "HISS": -1.4, "HSE06, relaxed": -1.5}}, "notes": ["The defect was undone at 66 minima of charge +1, and the film gained under 0.05 eV at each."], "run_times": ["rough r²SCAN relaxations of a search, in our DFT code, 62 runs (168 atoms): 44 to 327 s each on 4 vCPUs (AMD EPYC, Intel Xeon).", "rough r²SCAN searches for saddles, from guesses or nudged elastic bands, with their descents, in our DFT code, 120 runs (169 atoms): 868 to 6,834 s each on 4 vCPUs (AMD EPYC, Intel Xeon).", "rough r²SCAN nudged elastic bands with twice the images, and their saddles and descents, in our DFT code, 2 runs (169 atoms): 1,699 to 2,115 s each on 8 vCPUs (AMD EPYC).", "rough r²SCAN searches for saddles, from guesses or nudged elastic bands, with their descents, in our DFT code, 13 runs (169 atoms): 92 to 755 s each on 8 vCPUs (AMD EPYC, Intel Xeon).", "rough r²SCAN relaxations of a search, in our DFT code, 10 runs (168 atoms): 30 to 369 s each on 8 vCPUs (AMD EPYC, Intel Xeon).", "r²SCAN relaxation and single point, in our DFT code, 3 runs (169 atoms): 18 to 24 s each on one H200.", "single points in HSE06, DD-PBE0, HISS, with the search for lower states, in our DFT code, 15 runs (169 atoms): 41 to 63 s each on one H200.", "HSE06 relaxation and single point, in our DFT code, 3 runs (169 atoms): 28 to 40 s each on one H200.", "the whole cell's rough r²SCAN force constants, by finite differences, in our DFT code, 15 runs (169 atoms): 146 to 379 s each on one H200.", "r²SCAN saddle search and single point, in our DFT code, 12 runs (169 atoms): 15 to 30 s each on one H200.", "HSE06 saddle search and single point, in our DFT code, 12 runs (169 atoms): 31 to 55 s each on one H200.", "the molecule H₂ in each method, in our DFT code (2 atoms): 55 s on one H200.", "r²SCAN saddle search and single point, in our DFT code, 4 runs (169 atoms): 268 to 625 s each on 8 vCPUs (AMD EPYC, Intel Xeon).", "single points in HSE06, DD-PBE0, HISS, with the search for lower states, in our DFT code, 4 runs (169 atoms): 43 to 58 s each on one H100.", "HSE06 saddle search and single point, in our DFT code, 4 runs (169 atoms): 33 to 50 s each on one H100.", "the whole cell's rough r²SCAN force constants, by finite differences, in our DFT code, 4 runs (169 atoms): 173 to 198 s each on one H100."]}